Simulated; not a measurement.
{"formula": "Mn5Fe(PO4)6", "space_group": "P1", "property": "orbital make-up of the electronic states", "method": {"name": "r²SCAN+U (U = 1.7 eV on Mn and 2.5 eV on Fe), with Löwdin's projections of the states", "program": "our DFT code", "known_error": "In our tests on eleven compounds of Cr to Ni, VASP's U, which acts on other orbitals than our DFT code's, gave the d states 1 to 9 points more of the valence edge, in one made the lowest empty state another band's, and moved the d states' centre up by up to 0.4 eV and the anion's p down by up to 0.6 in the five where those were compared, while another choice of orbitals often changes a share by 10 to 60% of itself."}, "notes": ["Our DFT code projects the states on free atoms' orbitals, made orthogonal by Löwdin's method, and our own script averages over energy, so counts and shares are approximate.", "A shell's centre is the mean energy of the middle 80% of its filled states, over all its element's atoms, and its marks are the means around their 10% and 90% points. Its count includes its share of the bonds, so a formally empty shell has one too.", "What a shell has below the lowest energy that is counted, as in the 2s bands of N, O and F, is left out, so its count can be short.", "Energies are from the valence-band top, and states are counted down to −12 eV. A shell may have gaps between its marks, so its centre is a mean and needn't be a level. Weight in a distant band can pull a mark far out, and the centre too.", "The U lowers the filled states of the shell that it acts on and raises the empty ones, so these figures depend on its size.", "The shares of the highest filled and the lowest empty state are means over any states that are degenerate with them. Those within 0.3 eV can differ, since a flatter band nearby can outweigh that state.", "The rest of the states lies in shells that aren't named, such as most elements' outer s, or in no orbital, as between the atoms. Most metals' empty p shells aren't projected on, so their neighbours' counts and shares take in part of that weight.", "The remaining notes are on the crystal's structure and ground state.", "In our tests on oxides, the gap in r²SCAN with a U missed measured ones by 0.5 eV on average, and was about as often too wide as too narrow.", "r²SCAN+U can choose the wrong magnetic order, or give one to a crystal that really has none.", "With a U, an order of the d orbitals can distort a crystal far more than it really does."], "caution": "The crystal's structure or ground state is in some doubt; see the notes after the results.", "values": {"filled_shells": {"Mn 3d": {"electrons_per_atom": 4.9, "centre_eV": -3.62, "lower_mark_eV": -7.0, "upper_mark_eV": -0.9}, "Fe 3d": {"electrons_per_atom": 5.6, "centre_eV": -6.38, "lower_mark_eV": -8.4, "upper_mark_eV": -2.5}, "P 3p": {"electrons_per_atom": 1.0, "centre_eV": -5.96, "lower_mark_eV": -7.7, "upper_mark_eV": -3.0}, "O 2p": {"electrons_per_atom": 5.1, "centre_eV": -3.79, "lower_mark_eV": -7.7, "upper_mark_eV": -1.3}}, "shares_within_0.3_eV_of_the_valence_band_top_percent": {"O 2p": 49, "Mn 3d": 44, "P 3p": 1, "the rest": 6}, "shares_within_0.3_eV_of_the_conduction_band_bottom_percent": {"Mn 3d": 59, "O 2p": 28, "P 3p": 2, "the rest": 11}, "shares_of_the_highest_filled_state_percent": {"O 2p": 52, "Mn 3d": 42, "P 3p": 1, "the rest": 6}, "shares_of_the_lowest_empty_state_percent": {"Mn 3d": 61, "O 2p": 24, "P 3p": 3, "the rest": 12}, "other_spins_edge_below_the_valence_band_top_eV": 0.27, "other_spins_edge_above_the_conduction_band_bottom_eV": 0.4, "top_and_bottom_have_opposite_spins": false}, "structure": {"cell": {"a": 8.411, "b": 8.438, "c": 8.47, "alpha": 60.41, "beta": 60.43, "gamma": 89.81}, "sites": [["Mn", "1a", 0, 0, 0], ["Mn", "1a", 0.0663, 0.352, 0.2981], ["Mn", "1a", 0.1404, 0.7118, 0.5774], ["Mn", "1a", 0.5006, 0.4968, 0.0051], ["Mn", "1a", 0.5728, 0.855, 0.2921], ["Fe", "1a", 0.6354, 0.2101, 0.5825], ["P", "1a", 0.3168, 0.1027, 0.0875], ["P", "1a", 0.3195, 0.8109, 0.7927], ["P", "1a", 0.3201, 0.4025, 0.4921], ["P", "1a", 0.8147, 0.6014, 0.5111], ["P", "1a", 0.8215, 0.8909, 0.7909], ["P", "1a", 0.8266, 0.3206, 0.0731], ["O", "1a", 0.0014, 0.6728, 0.4808], ["O", "1a", 0.0061, 0.4804, 0.852], ["O", "1a", 0.0075, 0.8529, 0.6721], ["O", "1a", 0.1325, 0.0553, 0.1059], ["O", "1a", 0.1364, 0.8414, 0.9285], ["O", "1a", 0.137, 0.2447, 0.6939], ["O", "1a", 0.3103, 0.2713, 0.118], ["O", "1a", 0.3132, 0.6131, 0.9632], ["O", "1a", 0.317, 0.4316, 0.2966], ["O", "1a", 0.3254, 0.7904, 0.6168], ["O", "1a", 0.3246, 0.9357, 0.2773], ["O", "1a", 0.3288, 0.5998, 0.4661], ["O", "1a", 0.4988, 0.15, 0.878], ["O", "1a", 0.5021, 0.9714, 0.6611], ["O", "1a", 0.5039, 0.3708, 0.4734], ["O", "1a", 0.6348, 0.5259, 0.7396], ["O", "1a", 0.637, 0.3555, 0.1064], ["O", "1a", 0.6393, 0.7325, 0.9067], ["O", "1a", 0.7857, 0.7616, 0.3454], ["O", "1a", 0.8044, 0.9013, 0.9757], ["O", "1a", 0.8114, 0.1259, 0.0966], ["O", "1a", 0.8372, 0.0854, 0.613], ["O", "1a", 0.8386, 0.4384, 0.4757], ["O", "1a", 0.844, 0.3024, 0.2527]], "relaxed_in": "r²SCAN+U (U = 1.7 eV on Mn and 2.5 eV on Fe)", "starting_structure": "a calculated one from the Materials Project"}, "ground_state": {"method": "r²SCAN+U", "program": "our DFT code", "energy_above_hull_meV_per_atom": 48, "magnetic_order": "ferrimagnetic"}, "notes_on_the_results": {"notes": ["The remaining notes are on the crystal's structure and ground state.", "The crystal's relaxation began in space group R3 with 36 atoms in the primitive cell, and didn't keep that symmetry.", "The electrons with a U may settle in several states, and this is the lowest that a search found in this cell."]}, "run_times": {"this_property": ["Our DFT code, r²SCAN+U single point with density of states (36 atoms, 5×5×5 k-mesh, 576-point k-mesh for the density of states, spin-polarised): 14 min on 16 vCPUs (AMD EPYC)."]}}